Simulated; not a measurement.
{"formula": "C8H2O3Br2", "space_group": "P-1", "property": "band gap under pressure", "method": {"name": "r²SCAN+rVV10, from cells of slightly less and more volume with the shape and atoms relaxed, at 0 K", "program": "dft", "known_error": "In our tests of r²SCAN on nine mostly stiff crystals without moments, the gap's dE/d ln V was on average 1.0 eV from the measured one and its dE/dP 7 meV per GPa, though a soft crystal's error per GPa can be many times that."}, "notes": ["Its molecules, chains or layers are only weakly bound to one another, so the modulus, and any slope per GPa, is rough.", "The remaining notes are on the crystal's structure and ground state.", "In a crystal of molecules, the gap in r²SCAN+rVV10 was typically 35 to 45% narrower than by G₀W₀ in our tests."], "values": {"gap_slope_with_pressure_meV_per_GPa": -280, "gap_slope_with_log_volume_eV": 3.28, "least_direct_gap_slope_with_log_volume_eV": 3.11, "hydrostatic_bulk_modulus_GPa": 11.7}, "structure": {"cell": {"a": 7.236, "b": 7.438, "c": 8.335, "alpha": 104.99, "beta": 109.04, "gamma": 92.84}, "sites": [["C", "2i", -0.0006, 0.1615, 0.2888], ["C", "2i", 0.0303, 0.7042, 0.4221], ["C", "2i", 0.0788, 0.2123, 0.4736], ["C", "2i", 0.1897, 0.8015, 0.7855], ["C", "2i", 0.2196, 0.6643, 0.4998], ["C", "2i", 0.2961, 0.7154, 0.6829], ["C", "2i", 0.3134, 0.8384, 0.9725], ["C", "2i", 0.4887, 0.6963, 0.804], ["H", "2i", 0.0836, 0.0963, 0.2092], ["H", "2i", 0.301, 0.5959, 0.4188], ["O", "2i", 0.2859, 0.9117, 0.1071], ["O", "2i", 0.3717, 0.3678, 0.222], ["O", "2i", 0.4914, 0.7726, 0.9768], ["Br", "2i", 0.0744, 0.3533, 0.8265], ["Br", "2i", 0.3367, 0.166, 0.5799]], "relaxed_in": "r²SCAN+rVV10", "starting_structure": "a measured one from the Crystallography Open Database"}, "ground_state": {"method": "r²SCAN+rVV10", "program": "dft", "energy_above_hull_meV_per_atom": 235, "band_gap_eV": 2.6, "magnetic_order": "none"}, "notes_on_the_results": {"notes": ["With 2% less and more volume (steps of 0.02 in ln V), and the shape and atoms relaxed, the pressure changes by +0.25 and −0.22 GPa, which is a bulk modulus of 11.7 GPa. Each 1% of volume changes a by 0.07%, b by 0.61% and c by 0.69%, and the angles too.", "The r²SCAN+rVV10 gap changes by −67 meV when squeezed and by +65 meV when stretched, so dE/d ln V is 3.28 eV and dE/dP is −280.4 meV per GPa.", "The least direct gap changes by −64 meV when squeezed and by +60 meV when stretched, so its dE/d ln V is 3.11 eV and its dE/dP is −266.0 meV per GPa.", "The remaining notes are on the crystal's structure and ground state.", "Its volume ends 6% smaller than in the measured structure from which it began. The calculation leaves out thermal and zero-point expansion."]}, "run_times": {"this_property": ["r²SCAN+rVV10 relaxation in a fixed cell, 11 runs (30 atoms, 100 k-points): from 18 s (1 step) to 62 s (8 steps) on 16 vCPUs, summing to 7.3 min.", "r²SCAN+rVV10 single point with band energies, 3 runs (30 atoms, 36 k-points, bands at 55 k-points): 11 to 22 s each on 16 vCPUs (Intel Xeon), summing to 51 s.", "Together these used 2.2 vCPU-hours."]}}